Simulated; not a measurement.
{"formula": "Ni12InSn3", "space_group": "P4/mmm", "property": "Mössbauer parameters", "of": {"nucleus": "119Sn"}, "method": {"name": "r²SCAN", "program": "dft", "known_error": "In our tests its isomer shifts missed 27 measured ones by 0.12 mm/s on average, and its splittings were typically a quarter off, and too large for tin(II)."}, "notes": ["The parameters are for atoms at rest. Velocities are for the γ ray of 23.87 keV. The splitting has the sign of eQVzz, for the excited level's tabulated quadrupole moment Q of −132 mb (Stone, IAEA, INDC(NDS)-0833, 2021). A site's number counts its element's sites in the structure's order.", "The hyperfine field rests on the calculated magnetic order, leaves out its orbital and dipolar parts, and isn't given as a value. At Sb in Pd₂MnSb it was 15% too large (Phys. Rev. C 13, OSTI 7362589).", "The isomer shift is against CaSnO₃ or SnO₂, from the density at the nucleus by a straight line that is fitted to the measured shifts of 27 sites. How well it ranks similar crystals hasn't been tested.", "Spin–orbit coupling is left out, which can move the gradients at and beside In and Sn. In our tests it moved some heavy elements' by next to nothing, and Bi's in Bi₂Se₃ by over half.", "The gradients are those of the magnetic state, whose order, uneven filling of the orbitals or slight distortion can give a site a gradient or an asymmetry that the structure's symmetry forbids."], "caution": "The crystal's structure or ground state is in some doubt; see the notes after the results.", "values": {"sites": {"Sn1": {"isomer_shift_mm_per_s": 1.4, "quadrupole_splitting_mm_per_s": -0.01, "Vzz_1e21_V_per_m2": 0.179, "asymmetry": 0, "Vzz_axis": "along c", "contact_hyperfine_field_T": null}, "Sn2": {"isomer_shift_mm_per_s": 1.41, "quadrupole_splitting_mm_per_s": 0.01, "Vzz_1e21_V_per_m2": -0.065, "asymmetry": 0, "Vzz_axis": "along c", "contact_hyperfine_field_T": null}}, "mean_isomer_shift_mm_per_s": 1.41}, "structure": {"cell": {"a": 3.691, "c": 14.758}, "sites": [["Ni", "1a", 0, 0, 0], ["Ni", "1b", 0, 0, 0.5], ["Ni", "2g", 0, 0, 0.251], ["Ni", "4i", 0, 0.5, 0.1258], ["Ni", "4i", 0, 0.5, 0.3751], ["In", "1c", 0.5, 0.5, 0], ["Sn", "1d", 0.5, 0.5, 0.5], ["Sn", "2h", 0.5, 0.5, 0.2499]], "relaxed_in": "r²SCAN", "starting_structure": "a calculated one from the Alexandria database"}, "ground_state": {"method": "r²SCAN", "program": "dft", "energy_above_hull_meV_per_atom": 23, "magnetic_order": "ferromagnetic", "kind_of_order_is_decided_in_this_method": false}, "notes_on_the_results": {"notes": ["At Sn1 the calculation gives a contact hyperfine field of −1.9 T, counted as positive along the crystal's net spin moment.", "At Sn2 the calculation gives a contact hyperfine field of −1.4 T, counted as positive along the crystal's net spin moment.", "By Löwdin's projections, Sn1's valence shell holds 1.47 s and 3.03 p electrons, of which the p orbital along the axis of Vzz holds 1.01 electrons, and the two across it 1.01 each on average; Sn2's valence shell holds 1.47 s and 3.03 p electrons, of which the p orbital along the axis of Vzz holds 1.01 electrons, and the two across it 1.01 each on average. These counts move charge from anions to cations, so they compare only between sites with like neighbours, and to about 0.03 electron. In our tests an imbalance of under 0.2 electron followed the gradient poorly. In a few test crystals an s electron was worth about +3.6 mm/s of shift, and a p electron −0.4.", "The remaining notes are on the crystal's structure and ground state.", "The magnetic order is undecided, since the lowest states are too close to rank with confidence. DFT often gives a metal weak moments that the real one lacks, so this one's may not be real."]}, "run_times": {"this_property": ["r²SCAN single point with electric field gradients, 2 runs (16 atoms, spin-polarised): 79 s (484 k-points) and 1.9 min (864 k-points) on 16 vCPUs (Intel Xeon).", "r²SCAN single point (16 atoms, 1,296 k-points, spin-polarised): 3.5 min on 16 vCPUs (Intel Xeon).", "Together these used 1.8 vCPU-hours."]}}